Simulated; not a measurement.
{"formula": "Ba3Ga8", "space_group": "Immm", "property": "relaxed structure and formation energy", "method": {"name": "r²SCAN", "program": "dft", "known_error": "On alloys and other crystals with few anions or none in our tests, it missed measured formation enthalpies by 0.05 eV per atom and volumes by 1.5% on average. Its competing phases and elements may have used any of our builds. Put on one zero, their energies agreed within 0.13 meV per atom in nine of ten, but about one magnetic run in fifty ended in another state."}, "notes": ["A learned potential took the relaxation's first steps, and DFT finished it. No distortion of lower symmetry was looked for, except any that an order of spins or orbitals brings, so the crystal may be unstable against one.", "The hull is built from a list of measured and predicted phases of these elements, in the same method. Most of those were relaxed by a learned potential and then loosely by DFT, which in a few left the potential's cell as it was.", "The states at the Fermi level are averaged over about 0.1 eV.", "A label such as Ba1 counts that element's sites, in the structure's order.", "The formation energy is relative to bcc Ba and α-Ga.", "Our list of phases has no other structure of this formula, so none was compared."], "caution": "Some of these results are doubtful; see the notes after them.", "values": {"formation_energy_eV_per_atom": -0.531, "energy_above_hull_meV_per_atom": 15, "cohesive_energy_eV_per_atom": 3.15, "band_gap_eV": 0.0, "states_at_fermi_level_per_eV_per_atom": 0.37, "unenhanced_sommerfeld_coefficient_mJ_per_K2_per_mol_of_atoms": 0.87, "density_g_per_cm3": 5.67, "volume_Å3_per_atom": 25.83, "magnetic_order": "antiferromagnetic", "kind_of_order_is_decided_in_this_method": true, "net_moment_μB_per_formula_unit": 0.0, "dimensions_of_bonding": 3, "is_polar": false, "nearest_neighbours_Å": {"Ga–Ga": 2.54, "Ba–Ga": 3.39}, "neighbours": {"Ba1": "12 Ga (4 at 3.52 and 8 at 3.56 Å)", "Ba2": "14 Ga (2 at 3.39, 4 at 3.52 and 8 at 3.59 Å)", "Ga1": "8 Ga (2 at 2.63, 2 at 2.80 and 4 at 3.31 Å) and 4 Ba (2 at 3.39 and 2 at 3.59 Å)", "Ga2": "3 Ga (2 at 2.54 and 1 at 2.60 Å) and 6 Ba (4 at 3.56 and 2 at 3.59 Å)", "Ga3": "5 Ga (1 at 2.61, 2 at 2.63 and 2 at 2.80 Å) and 4 Ba at 3.52 Å", "Ga4": "3 Ga (2 at 2.54 and 1 at 2.61 Å) and 6 Ba (2 at 3.52 and 4 at 3.59 Å)"}, "lowest_mixture_of_other_formulas": [{"formula": "BaGa2", "space_group": "P6/mmm", "share_of_atoms": 0.545, "formation_energy_eV_per_atom": -0.577, "structure_is_from": "the Materials Project"}, {"formula": "BaGa4", "space_group": "I4/mmm", "share_of_atoms": 0.455, "formation_energy_eV_per_atom": -0.509, "structure_is_from": "the Materials Project"}], "energy_above_that_mixture_meV_per_atom": 15}, "structure": {"cell": {"a": 4.44, "b": 4.908, "c": 26.079}, "sites": [["Ba", "2a", 0, 0, 0], ["Ba", "4j", 0.5, 0, 0.1506], ["Ga", "4i", 0, 0, 0.2489], ["Ga", "4i", 0, 0, 0.4501], ["Ga", "4j", 0.5, 0, 0.303], ["Ga", "4j", 0.5, 0, 0.4031]], "relaxed_in": "r²SCAN", "before_relaxation": {"source": "a calculated one, made by putting other elements into a structure from the Materials Project or the Crystallography Open Database and relaxing it with the learned potential PET-OMat", "space_group": "Immm", "cell": {"a": 4.52, "b": 4.879, "c": 26.577}, "sites": [["Ba", "2a", 0, 0, 0], ["Ba", "4j", 0.5, 0, 0.1509], ["Ga", "4i", 0, 0, 0.2494], ["Ga", "4i", 0, 0, 0.4503], ["Ga", "4j", 0.5, 0, 0.3041], ["Ga", "4j", 0.5, 0, 0.4032]]}}, "notes_on_the_results": {"notes": ["The relaxed crystal is itself among the listed phases, one built by analogy with a form of Ca₃Ga₈.", "Only some starts reach its moments, and DFT often gives such a metal moments that the real one lacks, so this one's may not be real."]}, "run_times": {"relaxation_and_ground_state": ["The learned potential PET-MAD, first guess at the structure, which DFT may not use (11 atoms): 15 s on 4 vCPUs (AMD EPYC).", "r²SCAN single point, 8 runs (11 atoms): from 12 s (120 k-points, light settings) to 36 s (120 k-points, spin-polarised, light settings) on 4 vCPUs (AMD EPYC), summing to 3.2 min.", "r²SCAN single point, 4 runs: from 9 s (11 atoms, 400 k-points) to 30 s (11 atoms, 400 k-points, spin-polarised) on 16 vCPUs (AMD EPYC), summing to 87 s.", "r²SCAN relaxation, 2 runs (11 atoms): 12 s (144 k-points, 6 steps) and 62 s (400 k-points, spin-polarised, 5 steps) on 16 vCPUs (AMD EPYC).", "r²SCAN single point with band energies (11 atoms, 400 k-points, bands at 142 k-points, spin-polarised): 56 s on 16 vCPUs (AMD EPYC).", "Together these used 72 vCPU-minutes."]}}